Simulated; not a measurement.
{"formula": "BaCu2SnS4", "space_group": "P3_121", "property": "point defect", "of": {"defect": "interstitial H"}, "method": {"name": "r²SCAN supercell at one k-point, searched from several starting structures in PBEsol, corrected for its size, and set against HSE06's band edges", "program": "VASP 6.6.1, with our DFT code for the band edges and the permittivity, and pydefect 0.10.1 for the correction", "known_error": "Hydrogen's levels were 0.07 eV from measured ones on average in eight semiconductors; formation energies were 0.5 eV off for Schottky and Frenkel pairs, nearly all in halides, and a like calculation of neutral oxygen vacancies was 0.8 eV off."}, "notes": ["Charges from +1 to −1 were calculated, in a supercell of 72 atoms whose images lie 11.1 Å apart. There, at one mean-value k-point, away from Γ, VASP relaxed 13 defect structures with PBEsol, and then, with r²SCAN, the best at each charge that the defect held. A relaxation stops, often at its first step in the second functional, once it is predicted to gain under 4 meV more in the first or 8 meV in the second, and that gain is counted. One that runs out of steps may have up to 50 meV left. The size correction (after Kumagai and Oba) uses a static permittivity of 11.2 to 11.8 by axis.", "H₂ is taken as no richer than at 1000 K and 1 bar, and all else is at 0 K. Steam and hydrogen's other gaseous compounds are counted only as solids at 0 K, so in a crystal that hydrogen reduces easily the true formation energy is higher.", "Only its likeliest places were calculated, so a lower one may have been missed. Only the nearest neighbours are listed, so longer bonds may be left out.", "The remaining notes are on the crystal's structure and ground state.", "r²SCAN puts Cu's and Ag's filled d levels too high, so such a compound's gap is typically 0.6 to 1.1 eV too narrow, and can close."], "caution": "Some of these results are doubtful; see the notes after them.", "structure": {"cell": {"a": 6.389, "c": 15.718}, "sites": [["Ba", "3a", 0.4261, 0, "1/3"], ["Cu", "6c", 0.0635, 0.4321, 0.4214], ["Sn", "3b", 0.2945, 0, "5/6"], ["S", "6c", 0.0601, 0.5582, 0.0469], ["S", "6c", 0.1124, 0.7653, 0.502]], "relaxed_in": "r²SCAN", "starting_structure": "a calculated one from the Materials Project"}, "values": {"host_band_gap_eV": 1.6, "stable_charges": [1, -1], "transition_levels": [{"charges": "+1/-1", "above_valence_band_eV": 0.98, "below_conduction_band_eV": 0.62}], "formation_energy_with_fermi_level_at_valence_band_top_eV": {"+1": 0.79, "0": 2.15, "-1": 2.75}, "formation_energy_with_fermi_level_in_mid_gap_eV": 1.59, "growth_for_these_energies": {"favours_the_defect": "most", "chemical_potentials_from_elements_at_0_K_eV": {"H": -0.71}, "in_equilibrium_with": ["H₂ gas at 1000 K and 1 bar"]}}, "ground_state": {"method": "r²SCAN", "program": "our DFT code", "energy_above_hull_meV_per_atom": 0, "magnetic_order": "none"}, "notes_on_the_results": {"notes": ["Aligned by the mean electrostatic potential, HSE06's valence-band top lies 0.64 eV below r²SCAN's, and its conduction-band bottom 0.19 eV above r²SCAN's, whose gap is 0.77 eV with the supercell's settings. These values leave out spin–orbit coupling, which narrows the ground state's gap by 0.02 eV. Unless it is said below, a deep level stays put while those edges move, so its depth changes by that edge's shift.", "The level (+1/−1) takes more than one electron at once (negative U), and there the charge 0 lies 0.38 eV higher.", "At a charge of +1, it has 1 S at 1.39 Å. At a charge of −1, it has 1 Sn at 1.84 Å.", "The following capture's numbers are only for information, and aren't settled, since its level may in truth be shallow. At a charge of 0 the defect can capture an electron from the conduction-band bottom, which frees 1.00 eV. The atoms then rearrange, by 13.7 amu^½ Å in mass-weighted distance, and give 1.26 eV to phonons, which is more than that, so it gives off no light. Of that relaxation, 0.05 eV is the correction for the cell's size, mostly for the ions' polarisation beyond it. The motion and its forces are only those within the cell. An atom moves by 1.5 Å or more, so that distance is too long if a like site lies nearer. By the forces that set off that motion, the phonons' mean energy is 13 meV, and so the Huang–Rhys factor is 94. The two states' parabolas cross 0.01 eV up, which is the classical barrier to capture without light. Any error in HSE06's gap passes into these energies. This capture is at the level (0/−1), 0.60 eV above the valence-band top and 1.00 eV below the conduction-band bottom. That isn't among the levels above, since the state at a charge of 0 misses being stable by 0.38 eV where it comes nearest. In that state, with one unpaired electron and 57% of the atoms' spin on one Sn and two S, it has 1 S at 1.37 Å.", "These further numbers aren't settled. At a charge of 0 the search for a trapped electron found one that is bound by 0.29 eV, but only 23% of it lies on its leading atom. The distortion that traps the electron costs 0.43 eV, so that its light would peak at 0.88 eV."]}, "run_times": {"this_property": ["Our DFT code, HSE06 single point with band energies (24 atoms, 36 k-points, bands at 1 k-point): 5.0 min on 16 vCPUs (AMD EPYC).", "Our DFT code, r²SCAN single point with band energies (24 atoms, 50 k-points, bands at 4 k-points): 34 s on 4 vCPUs (AMD EPYC).", "Our DFT code, r²SCAN DFPT Γ-point phonons, permittivity and Born charges with their ground state (24 atoms, 72 k-points, further k-points of its own for the field's response): 6.9 min on 16 vCPUs (Intel Xeon 6975P-C).", "pydefect, finite-size charge corrections, 20 runs: 2 to 5 s each on 4 vCPUs (AMD EPYC), summing to 52 s.", "Its runs, timed or not, include those on the perfect crystal, and any on an element, but not those behind its hull of competing phases."]}}